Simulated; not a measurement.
{"formula": "BaMgInAl2", "space_group": "Imm2", "property": "surface energy and work function", "of": {"face": "(0 1 1)", "terminations": ["half a plane of Ba, with Al at 1.13 Å beneath it as cut", "half a plane of Ba, with Mg at 1.07 Å beneath it as cut"]}, "method": {"name": "r²SCAN on a slab", "program": "dft", "known_error": "In our r²SCAN tests, work functions were 0.2 eV too low on average and up to 0.7 (37 faces of 16 crystals), and five elements' mean surface energies within 21% of measurement; compounds' are untested."}, "notes": ["The surface stress is rough: in our test on one face of a metal, it went from 0.8 to 1.9 N/m with the mesh and the thickness.", "The cut leaves half of one plane on each side, and a face that ends in a whole plane can have very different values.", "The cut breaks 13.3 Ba–Al (3.59 to 3.89 Å), 10.0 Mg–Al (2.82 to 3.31 Å), 6.6 Ba–In (3.60 Å), 6.6 Ba–Mg (3.75 to 3.90 Å) and 3.3 In–Al (2.92 Å) bonds per nm², for the two new faces together.", "The slab's two sides differ, so its energy and stress are their means, and any pair of numbers is in the order of the terminations.", "The slab is bare and stoichiometric. A learned potential (PET-OMat) chose its cut and starting positions, from which r²SCAN relaxed it, with its middle held. A reconstruction may have been missed, and no other thickness was tried."], "structure": {"cell": {"a": 4.651, "b": 4.721, "c": 12.073}, "sites": [["Ba", "2a", 0, 0, 0], ["Mg", "2b", 0, 0.5, 0.2568], ["In", "2a", 0, 0, 0.6161], ["Al", "2a", 0, 0, 0.3845], ["Al", "2b", 0, 0.5, 0.7579]], "relaxed_in": "r²SCAN", "starting_structure": "a calculated one from the Alexandria database", "slab": {"atoms": 40, "thickness_A": 17.6, "surface_cell": {"a": 6.89, "b": 9.3, "gamma": 109.7}}}, "values": {"mean_surface_energy_J_per_m2": 0.84, "work_function_eV": [2.52, 2.55], "mean_tensile_surface_stress_averaged_over_directions_N_per_m": 0.9, "outer_atoms_move_out_from_slab_middle_A": [{"Ba": -0.07}, {"Ba": -0.13}]}, "ground_state": {"method": "r²SCAN", "program": "dft", "energy_above_hull_meV_per_atom": 31, "magnetic_order": "none"}, "notes_on_the_results": {"notes": ["Another cut of this face gives 0.84 J/m², as the mean of its two sides."]}, "run_times": {"this_property": ["The learned potential PET-OMat, first guess at the structure, which DFT may not use (5 atoms): 9 s on 4 vCPUs (AMD EPYC).", "The learned potential PET-OMat, screening and relaxations of candidate slabs, 3 runs (at most 112 atoms): from 42 s (1 face) to 2.1 min (12 faces) on 16 vCPUs, summing to 3.7 min.", "r²SCAN relaxation in a fixed cell, 6 runs (cell with vacuum): from 24 s (30 atoms, 32 k-points, 4 steps) to 2.6 min (50 atoms, 16 k-points, 6 steps) on 16 vCPUs, summing to 7.8 min.", "r²SCAN single point, 10 runs: from 30 s (15 atoms, 144 k-points, cell with vacuum) to 3.6 min (50 atoms, 36 k-points, cell with vacuum) on 16 vCPUs (Intel Xeon), summing to 13 min.", "r²SCAN single point, 2 runs (5 atoms, 1,584 k-points): 87 s each on 4 vCPUs (Intel Xeon).", "Together these used 6.6 vCPU-hours.", "These runs were for 6 cuts of its faces together."]}}